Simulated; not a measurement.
{"property": "XPS core-level shifts at a defect", "host": "monoclinic HfO₂", "formula": "HfO2", "space_group": "P2_1/c", "defect": "Ti on a site of Hf", "symbol": "Ti_Hf(0)", "charge": 0, "series": ["Core-level shifts of the host's atoms around a guest on a site of Hf in monoclinic HfO₂"], "method": "Every value is calculated by DFT, and not measured, in the plane-wave PAW program VASP 6.6.1. The cell has 144 sites, on a lattice from r²SCAN in our DFT code, with one mean-value k-point, a cutoff of 410 eV and the PAW files Hf_sv_GW, O and Ti_sv. The start is the lowest state of this charge in an earlier search of many sites, shapes and spins, in r²SCAN and HSE06. Its relaxation is in the meta-GGA r²SCAN, as a closed shell. That state's bonds, charges and core levels are used to choose at most three atoms, within 5.5 Å of the defect. On that structure, r²SCAN, the screened hybrid HSE06 and the GGA PBEsol give each one's binding energy as the difference of two total energies (ΔSCF), without and with a whole core hole. Its electron leaves the cell, the valence electrons relax, and the atoms and the other core electrons are held. The hole has no spin, and there is no spin–orbit coupling. Such an energy holds a constant of the PAW file, so only its shift is given, from a reference in the same supercell. Our own code aligns each cell with the perfect one by its far atoms' core levels, and takes out the potential of a charged defect's images, as Kumagai and Oba's point charges (Phys. Rev. B 89, 195205) in the crystal's calculated static permittivity. Bader charges are from critic2, with the smooth valence density summed in the whole density's basins, so they can differ from all-electron ones. The warm-ups start from neutral atoms' density, which in a charged cell draws a harmless warning from VASP's mixer (BRMIX).", "definitions": "A positive shift is to a higher binding energy. It's that between two peaks of one sample, with one Fermi level, in the limit of few defects. A defect that moves the Fermi level also moves all the peaks together, which isn't counted. A charged defect's own potential is counted, with no screening by free carriers or by a nearby defect of the other sign. The initial-state part is from the Kohn–Sham core level in the ground state, and the screening part is the rest, which is negative where the electrons screen the hole better than at the reference. The final state is the one that an SCF with a closed shell reached, and there are no satellites, widths or intensities. Few atoms lie beside a dilute defect, so a shift doesn't show that its peak could be seen. A small v is a vacancy.", "lab_check": "This method missed its lab check, whose mark was a mean miss of 25%. On 36 shifts of a host's atom with one or two known bonds changed, r²SCAN's mean miss was 0.63 eV, or 56% of the measured shifts' mean size (59% in HSE06 and 52% in PBEsol). Of the 34 that were measured at 0.3 eV or more, it gave 33 the right sign and 1 almost no shift, but it gave the smaller shift of Si–H in silicon the wrong sign. All are lines of O, C, Si, Ge or As, so no metal's line was checked, and none was measured at a lone defect in a bulk crystal. They are of the same bond at a surface, at an interface or in a film, where its strain, screening and charge differ. Our shift was too large in 13 of the 14 where our defect was charged (mostly O–H), and too small in 15 of the 22 where it was neutral. On 6 shifts between two forms of a guest, mostly in heavily doped or implanted samples, r²SCAN's mean miss was 2.55 eV (89%), with every sign right. Most of that miss is from two shifts in SiO₂ between forms of opposite charge, which it made about 2.5 times too large.", "known_error": "In our tests in r²SCAN, a cell about twice as large moved 35 shifts at 16 charged defects by a mean 0.02 eV (1.5% of their mean size) and at most 0.08, and 12 shifts at 6 neutral ones by a mean 0.04 eV (6%) and at most 0.15, at a deep defect in silicon. A cutoff of 600 eV with harder PAW files for the light elements moved 20 shifts by a mean 0.01 eV (0.7%). Like atoms' core levels in the perfect cells differ by up to 0.04 eV, and mostly by under 0.01, so a shift of under 0.1 eV means little. Searching 61 defects again, with three times the random moves, found a lower state at 7 of their 183 stable charges (4%).", "notes": ["Ti's own line isn't given, as this defect is the reference for Ti's other forms in this crystal."], "lines": [{"line": "O 1s", "atom": "O2", "which": "the O whose bonds the defect changes most, or one of several such, which is on or near a site of its own, 1.9 Å from the nearest part of the defect", "neighbours_in_r²SCAN": "1 Ti at 1.89 Å and 2 Hf at 2.11 to 2.18 Å", "Bader_charge_in_r²SCAN_e": -1.22, "against": "the line of O on the same kind of site in the perfect crystal", "shift_eV": {"r²SCAN": 0.1, "HSE06": 0.13, "PBEsol": 0.09}, "shift_from_the_mean_line_of_all_its_sites_eV": {"r²SCAN": -0.14, "HSE06": -0.12, "PBEsol": -0.15}, "agreement_between_methods": "The three methods don't settle the sign, as at least one is within 0.1 eV of zero. They span 0.04 eV, or 38% of their mean size.", "parts_in_r²SCAN_eV": {"initial_state": 0.42, "screening": -0.32}, "alignment_and_images_included_in_r²SCAN_eV": -0.04, "reference_sites_in_r²SCAN": [{"share": 0.5, "neighbours": "4 Hf at 2.14 to 2.25 Å", "Bader_charge_e": -1.35, "shift_from_the_mean_eV": 0.24}, {"is_this_atom's": true, "share": 0.5, "neighbours": "3 Hf at 2.04 to 2.14 Å", "Bader_charge_e": -1.29, "shift_from_the_mean_eV": -0.24}]}, {"line": "O 1s", "atom": "O8", "which": "of the O at and around the defect, the one with the largest negative initial-state shift, which is on or near a site of its own, 2.3 Å from the nearest part of the defect", "neighbours_in_r²SCAN": "3 Hf at 2.12 to 2.20 Å and 1 Ti at 2.31 Å", "Bader_charge_in_r²SCAN_e": -1.33, "against": "the line of O on the same kind of site in the perfect crystal", "shift_eV": {"r²SCAN": -0.28, "HSE06": -0.26, "PBEsol": -0.27}, "shift_from_the_mean_line_of_all_its_sites_eV": {"r²SCAN": -0.03, "HSE06": 0.0, "PBEsol": -0.03}, "agreement_between_methods": "The three methods agree on the sign. They span 0.02 eV, or 7% of their mean size.", "parts_in_r²SCAN_eV": {"initial_state": -0.18, "screening": -0.1}, "alignment_and_images_included_in_r²SCAN_eV": -0.04, "reference_sites_in_r²SCAN": [{"is_this_atom's": true, "share": 0.5, "neighbours": "4 Hf at 2.14 to 2.25 Å", "Bader_charge_e": -1.35, "shift_from_the_mean_eV": 0.24}, {"share": 0.5, "neighbours": "3 Hf at 2.04 to 2.14 Å", "Bader_charge_e": -1.29, "shift_from_the_mean_eV": -0.24}]}], "structure_in_r²SCAN": {"shape": "One Ti lies on a 7-fold site of Hf, with 7 O at 1.89 to 2.31 Å.", "largest_force_eV_per_Å": 0.03, "triplet_above_the_closed_shell_at_this_structure_and_k_point_eV": 3.73, "nearest_and_most_shifted_atoms": {"columns": "atom, x, y and z (Å from the defect's middle), Bader charge (e), and initial-state shift (eV; Hf 4f and O 1s) from its own site in the perfect crystal, or for one of the defect's own atoms from its reference", "rows": ["Ti1 0.000 0.000 0.000 +2.32 –", "O2 -1.060 1.390 0.705 -1.22 +0.42", "O3 -1.560 -1.098 -0.250 -1.23 +0.27", "O4 -0.650 0.604 -1.819 -1.24 +0.19", "O5 0.700 -1.440 1.368 -1.32 -0.05", "O6 1.596 1.040 -0.923 -1.32 -0.02", "O7 1.224 1.027 1.656 -1.32 -0.11", "O8 1.160 -1.597 -1.201 -1.33 -0.18", "Hf9 -2.362 -0.469 -2.157 +2.65 +0.03", "Hf10 0.516 2.110 -2.576 +2.65 +0.00", "Hf11 -0.326 2.108 2.627 +2.65 +0.00", "Hf12 2.285 2.527 0.446 +2.65 -0.05", "Hf13 2.265 -2.594 0.425 +2.65 -0.08", "Hf14 2.708 -0.473 -2.149 +2.65 -0.06", "Hf15 1.855 -0.457 3.030 +2.65 -0.07", "O16 3.492 -1.135 -0.284 -1.29 -0.06", "Hf17 -2.809 2.548 0.440 +2.65 +0.11", "Hf18 -2.796 -2.620 0.454 +2.65 +0.09", "O19 -3.903 -1.584 -1.175 -1.35 +0.10"]}, "primitive_cell_Å": ["5.1136 0.0000 -0.0068", "0.0000 5.1816 0.0000", "-0.8647 0.0000 5.2237"], "supercell_matrix": [[-1, 2, -1], [1, 2, 1], [2, -1, -1]], "nearest_image_Å": 12.4}, "run_times": ["r²SCAN relaxation in VASP, with core levels and a triplet's single point (144 atoms): 769 s on 16 vCPUs (AMD EPYC).", "r²SCAN relaxation of the perfect cell in VASP, with core levels and Bader charges (144 atoms): 341 s on 16 vCPUs (AMD EPYC).", "r²SCAN single point in VASP, and its Bader charges in critic2, 2 runs (144 atoms): 274 to 400 s each on 16 vCPUs (AMD EPYC).", "r²SCAN single points without a core hole and with each, in VASP, from a semilocal warm-up, 2 runs (144 atoms): 833 to 891 s each on 16 vCPUs (AMD EPYC).", "HSE06 single point without a core hole, in VASP, from a semilocal warm-up, 2 runs (144 atoms): 1,096 to 2,131 s each on 16 vCPUs (Intel Xeon).", "HSE06 single point with a core hole, in VASP, from a semilocal warm-up, 4 runs (144 atoms): 1,254 to 1,520 s each on 16 vCPUs (AMD EPYC, Intel Xeon).", "PBEsol single points without a core hole and with each, in VASP, from a semilocal warm-up, 2 runs (144 atoms): 549 to 599 s each on 16 vCPUs (AMD EPYC).", "PBEsol single point without a core hole, in VASP, from a semilocal warm-up (144 atoms): 222 s on 16 vCPUs (AMD EPYC)."]}